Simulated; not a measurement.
{"material": "amorphous SiO₂/largely crystalline HfO₂ with an oxide layer of 50% La and 50% Zr", "family": "dipole layers between amorphous silica and largely crystalline hafnia", "design": {"dopant": "Zr", "codopant": "La", "share": 50}, "added_cations_1e14_per_cm2": {"La": 3.63, "Zr": 3.63}, "method": "Learned potentials made this structure. NEP89 quenched the two films, and PET-MAD relaxed them, and then, with every mass set to 25 u, melted the middle of the stack at 5000 K, held it at 3200 K for 4.5 ps, cooled it to 1400 K in 9 ps and then to 100 K, and relaxed it. r²SCAN at 500 eV (PAW, Γ point, dipole correction) then relaxed it for up to 12 steps, towards 0.12 eV/Å. Atoms tagged 0 stayed where the potentials put them, and those tagged 2 moved as one body. The undoped stacks' and crystalline oxides' values were calculated beforehand in the DFT code, with the same PAW files. A threshold shift is the vacuum step of a blank, which is the same stack with a layer of HfO₂, less this stack's.", "check_against_measurements": "This method missed its check: for six elements, differences between mean shifts were 0.32 V off, where 0.25 was allowed and predicting no change gives 0.44. That supports a large change's direction, and not its size. The other quantities are unchecked. No measured shift was compared for Zr.", "limits": "There is no silicon channel, gate metal or fixed charge, and the layer was put at the interface by hand. The potentials have no explicit long-range electrostatics. PET-MAD's energies favour large dipoles more than r²SCAN's do, so it probably exaggerates differences between layers. The slab's free faces can set its gap. The melt's height is fixed by an assumed volume for each oxide, which the added thickness mostly repeats.", "note": "This is one small glass. Its step scatters from glass to glass by 0.6 to 1.2 V, depending on the layer, so only the mean of many is a prediction. A state's shares are as the DFT code divides it among the atoms, and another division would give other shares.", "zero_of_the_shifts": "The blank only adds HfO₂ to HfO₂, which should shift nothing, yet its vacuum step lies 0.26 ± 0.05 V from that of the stack with no layer, for an unknown cause. So the zero of these shifts is unsure by about that much, and those from the blank were mostly more negative than the measured ones.", "threshold_shift_of_all_cells_V": {"mean": -0.437, "standard_error": 0.067, "cells": 128, "mean_from_the_stack_with_no_layer": -0.173}, "r2SCAN": {"vacuum_step_hafnia_less_silica_eV": -0.402, "slab_gap_eV": 3.715, "highest_filled_state_shares": {"O": 0.93, "Si": 0.0, "Hf": 0.06, "Zr": 0.0, "La": 0.0}, "lowest_empty_state_shares": {"O": 0.38, "Si": 0.0, "Hf": 0.53, "Zr": 0.08, "La": 0.01}, "threshold_shift_V": -1.217, "largest_force_left_eV_per_angstrom": 0.099, "dopants": {"La": {"effective_coordination_number": 6.17, "oxygen_bond_angstrom": 2.481, "share_of_its_oxygens_on_Si": 0.42, "share_of_its_oxygens_on_Hf": 0.58}, "Zr": {"effective_coordination_number": 4.7, "oxygen_bond_angstrom": 2.041, "share_of_its_oxygens_on_Si": 0.28, "share_of_its_oxygens_on_Hf": 0.67}}, "Si_O_Si_bridges": 43, "oxygens_on_one_Si": 10, "O_O_bonds": 0}, "structure_from_the_learned_potentials": {"cell_angstrom": [10.5, 10.5, 30.0], "elements": "O O O O O O Si Si O Si Si O Si Si O O O Si O O O O O Si O Si O O O O O O Si O O Si Si Si O Si O O O O Si O O O Si O O Si Si Si O Si O O O Si O Si O O O Si O O O Si O O O Hf O Hf O O Hf O O O O O Hf Hf O O O O O O Hf O Hf O O O O Hf O O O O O O Hf Hf Hf Hf O O Hf O O O Hf Hf O O O Hf O O O Hf Hf Hf O Hf O O O Hf Hf O O Hf O O O O O Hf Zr La Zr La Zr O O O O O O O O O O O La Zr O O La O", "tags": "0100101101011100000011111000011001011101100101010000111000100011111111112112211222121222121121121111222111121211222221222121222221211211121121111111111111111111111111", "positions_angstrom": [[6.141, 8.973, 7.725], [10.334, 3.372, 12.254], [9.391, 1.949, 9.484], [10.166, 5.298, 6.678], [0.689, 7.746, 10.388], [6.963, 2.756, 8.837], [8.343, 3.211, 9.595], [1.386, 1.214, 14.061], [1.742, 6.793, 5.906], [4.695, 8.711, 10.796], [8.683, 5.002, 7.285], [8.195, 9.896, 13.917], [9.092, 4.395, 12.182], [3.849, 0.694, 12.486], [5.403, 3.307, 6.879], [3.148, 7.397, 8.083], [1.824, 9.548, 8.408], [3.17, 6.574, 6.679], [3.683, 3.306, 8.857], [4.172, 9.455, 9.474], [6.299, 8.709, 10.993], [7.944, 1.907, 13.475], [8.704, 7.922, 11.317], [3.628, 3.128, 10.479], [4.304, 7.122, 10.591], [0.199, 6.823, 6.429], [8.494, 9.266, 7.001], [4.538, 7.1, 5.95], [6.724, 8.22, 5.429], [4.155, 1.74, 11.19], [3.94, 6.806, 13.259], [7.877, 6.436, 7.063], [0.592, 8.653, 8.995], [2.108, 3.239, 10.997], [10.077, 9.801, 9.478], [9.042, 0.405, 9.946], [10.177, 7.253, 11.596], [7.035, 8.853, 14.413], [7.638, 0.006, 9.239], [7.19, 7.567, 11.708], [3.53, 10.136, 17.291], [3.407, 5.007, 6.93], [8.854, 4.558, 8.858], [0.173, 7.536, 13.109], [5.357, 8.448, 6.368], [9.779, 5.677, 11.481], [4.016, 9.436, 6.71], [5.544, 9.476, 14.497], [8.147, 7.855, 6.219], [7.968, 3.675, 6.599], [6.979, 1.038, 6.892], [7.304, 10.127, 7.712], [1.41, 3.644, 12.409], [5.198, 5.78, 10.356], [10.326, 0.778, 13.825], [4.506, 4.257, 7.846], [0.11, 7.644, 7.831], [5.345, 5.358, 8.759], [7.01, 7.616, 13.329], [3.329, 9.028, 8.158], [9.567, 7.525, 5.451], [6.842, 2.643, 7.227], [8.03, 3.642, 11.143], [8.944, 0.361, 11.539], [4.161, 9.626, 12.037], [8.847, 0.684, 13.102], [4.586, 4.39, 11.045], [2.297, 0.456, 12.942], [6.611, 6.118, 11.133], [3.149, 5.485, 13.806], [4.678, 1.362, 13.695], [1.73, 2.768, 13.725], [10.374, 3.58, 24.569], [4.017, 9.744, 19.259], [10.308, 7.332, 19.926], [10.373, 10.271, 23.043], [5.123, 9.152, 22.756], [2.254, 6.057, 19.848], [5.456, 6.901, 20.418], [5.122, 6.43, 22.557], [5.124, 3.901, 22.747], [6.871, 3.581, 24.566], [1.327, 2.3, 19.278], [8.623, 9.156, 22.751], [4.624, 2.124, 20.777], [6.873, 5.019, 23.037], [10.375, 6.387, 24.509], [10.371, 1.137, 24.52], [6.575, 2.64, 20.337], [1.622, 9.151, 22.752], [8.976, 2.079, 19.686], [3.397, 3.69, 20.758], [1.622, 7.678, 24.14], [3.521, 0.346, 20.93], [9.946, 6.297, 18.075], [8.624, 3.906, 22.754], [10.332, 9.034, 15.968], [0.451, 0.624, 17.658], [1.886, 9.294, 19.164], [1.159, 2.607, 17.179], [5.13, 1.18, 22.559], [8.623, 6.433, 22.554], [3.37, 8.827, 24.571], [6.792, 5.15, 20.953], [3.718, 8.078, 20.616], [0.988, 4.578, 18.113], [8.292, 3.986, 20.322], [1.623, 2.432, 24.145], [8.601, 8.624, 20.219], [5.122, 7.68, 24.143], [1.749, 1.07, 15.629], [6.929, 0.98, 17.264], [10.375, 5.017, 23.037], [3.373, 6.384, 24.512], [1.627, 6.428, 22.554], [10.371, 8.828, 24.568], [3.373, 10.265, 23.042], [6.497, 7.253, 17.356], [6.872, 6.387, 24.512], [6.873, 8.829, 24.569], [8.624, 1.186, 22.56], [1.606, 9.475, 17.028], [1.625, 3.899, 22.75], [7.179, 5.655, 16.45], [3.374, 3.578, 24.568], [3.374, 5.017, 23.038], [8.622, 7.683, 24.139], [5.124, 2.433, 24.142], [3.375, 1.136, 24.512], [7.185, 0.979, 19.286], [1.619, 1.179, 22.562], [7.062, 7.741, 20.951], [4.183, 4.329, 14.15], [6.873, 10.271, 23.044], [1.527, 4.173, 20.086], [8.298, 7.518, 18.412], [5.28, 6.014, 18.627], [8.623, 2.433, 24.146], [7.416, 8.516, 15.935], [10.348, 9.774, 20.967], [6.877, 1.138, 24.52], [8.84, 10.164, 18.816], [9.812, 2.89, 16.307], [1.668, 7.814, 20.603], [10.487, 0.75, 19.634], [6.064, 3.298, 13.228], [8.294, 4.263, 15.69], [3.215, 5.65, 17.387], [0.549, 7.349, 15.105], [4.693, 7.268, 16.263], [6.635, 3.165, 15.475], [1.954, 5.12, 12.737], [7.116, 10.267, 20.838], [9.841, 5.984, 16.028], [2.32, 6.069, 15.119], [10.27, 4.518, 20.936], [3.085, 3.19, 17.0], [8.331, 4.652, 13.588], [5.008, 1.114, 19.046], [2.23, 8.786, 15.157], [8.881, 0.334, 16.285], [4.028, 8.171, 14.669], [1.278, 7.375, 17.322], [8.748, 4.77, 18.608], [4.801, 1.609, 16.311], [5.607, 8.587, 18.839]]}, "structure_after_r2SCAN": {"cell_angstrom": [10.5, 10.5, 30.0], "elements": "O O O O O O Si Si O Si Si O Si Si O O O Si O O O O O Si O Si O O O O O O Si O O Si Si Si O Si O O O O Si O O O Si O O Si Si Si O Si O O O Si O Si O O O Si O O O Si O O O Hf O Hf O O Hf O O O O O Hf Hf O O O O O O Hf O Hf O O O O Hf O O O O O O Hf Hf Hf Hf O O Hf O O O Hf Hf O O O Hf O O O Hf Hf Hf O Hf O O O Hf Hf O O Hf O O O O O Hf Zr La Zr La Zr O O O O O O O O O O O La Zr O O La O", "tags": "0100101101011100000011111000011001011101100101010000111000100011111111112112211222121222121121121111222111121211222221222121222221211211121121111111111111111111111111", "positions_angstrom": [[6.141, 8.973, 7.725], [10.404, 3.376, 12.13], [9.391, 1.949, 9.484], [10.166, 5.298, 6.678], [0.74, 7.734, 10.351], [6.963, 2.756, 8.837], [8.348, 3.207, 9.591], [1.488, 1.254, 13.961], [1.742, 6.793, 5.906], [4.722, 8.69, 10.777], [8.683, 5.002, 7.285], [8.359, 9.844, 13.825], [9.154, 4.384, 12.136], [3.944, 0.702, 12.408], [5.403, 3.307, 6.879], [3.148, 7.397, 8.083], [1.824, 9.548, 8.408], [3.17, 6.574, 6.679], [3.683, 3.306, 8.857], [4.172, 9.455, 9.474], [6.325, 8.699, 10.954], [8.045, 1.873, 13.485], [8.745, 7.919, 11.191], [3.712, 3.098, 10.47], [4.326, 7.111, 10.546], [0.199, 6.823, 6.429], [8.494, 9.266, 7.001], [4.538, 7.1, 5.95], [6.724, 8.22, 5.429], [4.314, 1.711, 11.108], [4.066, 6.8, 13.146], [7.877, 6.436, 7.063], [0.592, 8.653, 8.995], [2.205, 3.135, 11.011], [10.077, 9.801, 9.478], [9.048, 0.407, 9.927], [10.2, 7.243, 11.528], [7.187, 8.832, 14.322], [7.638, 0.006, 9.239], [7.247, 7.558, 11.63], [3.716, 10.035, 17.1], [3.407, 5.007, 6.93], [8.854, 4.558, 8.858], [0.204, 7.534, 13.022], [5.357, 8.448, 6.368], [9.79, 5.674, 11.413], [4.016, 9.436, 6.71], [5.715, 9.492, 14.389], [8.147, 7.855, 6.219], [7.968, 3.675, 6.599], [6.979, 1.038, 6.892], [7.304, 10.127, 7.712], [1.471, 3.657, 12.356], [5.225, 5.772, 10.349], [10.444, 0.775, 13.735], [4.506, 4.257, 7.846], [0.11, 7.644, 7.831], [5.345, 5.358, 8.759], [7.123, 7.585, 13.252], [3.329, 9.028, 8.158], [9.567, 7.525, 5.451], [6.842, 2.643, 7.227], [8.048, 3.632, 11.137], [8.974, 0.358, 11.505], [4.202, 9.601, 12.031], [8.951, 0.674, 13.059], [4.64, 4.374, 11.03], [2.364, 0.58, 12.768], [6.656, 6.112, 11.073], [3.244, 5.489, 13.669], [4.759, 1.343, 13.627], [1.734, 2.845, 13.725], [10.544, 3.497, 24.349], [4.182, 9.68, 19.079], [10.478, 7.256, 19.762], [10.542, 10.188, 22.823], [5.293, 9.069, 22.536], [2.422, 6.008, 19.643], [5.632, 6.846, 20.242], [5.292, 6.347, 22.337], [5.293, 3.818, 22.527], [7.041, 3.498, 24.346], [1.474, 2.26, 19.134], [8.792, 9.073, 22.53], [4.798, 2.072, 20.579], [7.042, 4.936, 22.817], [10.545, 6.304, 24.288], [10.54, 1.054, 24.3], [6.744, 2.579, 20.148], [1.792, 9.068, 22.532], [9.139, 2.012, 19.492], [3.574, 3.642, 20.572], [1.792, 7.595, 23.92], [3.688, 0.298, 20.726], [10.134, 6.219, 17.935], [8.794, 3.823, 22.534], [10.484, 8.991, 15.841], [0.646, 0.572, 17.502], [2.058, 9.236, 18.983], [1.323, 2.567, 17.041], [5.3, 1.097, 22.339], [8.793, 6.35, 22.334], [3.54, 8.744, 24.35], [6.971, 5.09, 20.724], [3.877, 8.026, 20.444], [1.145, 4.524, 17.945], [8.453, 3.919, 20.084], [1.793, 2.349, 23.925], [8.765, 8.54, 20.038], [5.292, 7.597, 23.923], [1.927, 1.031, 15.489], [7.092, 0.89, 17.106], [10.545, 4.934, 22.817], [3.543, 6.301, 24.292], [1.797, 6.345, 22.334], [10.541, 8.745, 24.347], [3.542, 10.182, 22.822], [6.645, 7.225, 17.202], [7.042, 6.304, 24.291], [7.043, 8.746, 24.349], [8.794, 1.102, 22.339], [1.77, 9.419, 16.866], [1.794, 3.816, 22.53], [7.29, 5.644, 16.282], [3.544, 3.495, 24.347], [3.544, 4.934, 22.817], [8.792, 7.6, 23.919], [5.294, 2.35, 23.921], [3.545, 1.053, 24.292], [7.357, 0.906, 19.114], [1.789, 1.096, 22.342], [7.223, 7.68, 20.803], [4.251, 4.313, 14.011], [7.043, 10.188, 22.824], [1.699, 4.13, 19.917], [8.462, 7.418, 18.27], [5.43, 5.964, 18.447], [8.793, 2.35, 23.926], [7.576, 8.491, 15.833], [10.523, 9.69, 20.767], [7.047, 1.055, 24.299], [9.013, 10.095, 18.64], [9.973, 2.81, 16.193], [1.842, 7.759, 20.429], [10.653, 0.685, 19.462], [6.17, 3.294, 13.195], [8.428, 4.213, 15.666], [3.4, 5.569, 17.212], [0.666, 7.297, 14.987], [4.845, 7.252, 16.093], [6.736, 3.15, 15.427], [2.04, 5.142, 12.592], [7.267, 10.19, 20.641], [9.97, 5.925, 15.899], [2.414, 6.027, 14.982], [10.417, 4.481, 20.705], [3.256, 3.142, 16.889], [8.435, 4.616, 13.556], [5.169, 1.053, 18.85], [2.356, 8.744, 14.981], [9.063, 0.305, 16.156], [4.179, 8.197, 14.532], [1.417, 7.325, 17.15], [8.888, 4.649, 18.331], [4.965, 1.526, 16.215], [5.786, 8.532, 18.692]]}, "run_times": ["melt and quench of 2 cells with the learned potential PET-MAD, 64 runs (166 atoms): 2,901 to 5,282 s each on 4 vCPUs (AMD EPYC, Intel Xeon).", "r²SCAN relaxation, 128 runs (166 atoms): 140 to 1,942 s each on 16 vCPUs (AMD EPYC, Intel Xeon).", "HSE06 single point, 4 runs (166 atoms): 425 to 568 s each on 16 vCPUs (AMD EPYC)."]}